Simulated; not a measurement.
{"formula": "MgZn6Ga6", "space_group": "Immm", "property": "plasma frequency and Fermi velocity", "method": {"name": "r²SCAN", "program": "The DFT code and BoltzTraP2 26.3.1", "known_error": "In our tests on 28 metals, its plasma frequencies missed the measured ones by 13% in the median and were mostly too high, most of all in the magnets Fe and FeSn, at 1.7 and 2.6 times the measured."}, "notes": ["BoltzTraP2 interpolated the bands from 2902 irreducible k-points. The sums over the Fermi surface are at 300 K, without spin–orbit coupling. The plasma frequency is Drude's, unscreened. All electrons are taken to have one mean free path λ, which isn't calculated. Correlations that make electrons heavier are left out."], "values": {"plasma_frequency_eV": 6.61, "rms_fermi_velocity_1e5_m_per_s": 9.96, "resistivity_times_mean_free_path_1e-16_ohm_m2": 12.0, "lowest_plasma_frequency_eV": 5.84, "highest_plasma_frequency_eV": 7.33, "resistivity_times_mean_free_path_along_best_axis_1e-16_ohm_m2": 10.2, "resistivity_times_mean_free_path_along_worst_axis_1e-16_ohm_m2": 14.4}, "structure": {"cell": {"a": 5.188, "b": 8.928, "c": 9.303}, "sites": [["Mg", "2a", 0, 0, 0], ["Zn", "4j", 0.5, 0, 0.265], ["Zn", "8k", 0.25, 0.25, 0.25], ["Ga", "4g", 0, 0.3219, 0], ["Ga", "4h", 0, 0.3449, 0.5], ["Ga", "4i", 0, 0, 0.3601]], "relaxed_in": "r²SCAN", "starting_structure": "a calculated one from the Alexandria database"}, "ground_state": {"method": "r²SCAN", "program": "dft", "energy_above_hull_meV_per_atom": 97, "magnetic_order": "none"}, "notes_on_the_results": {"notes": ["The plasma frequency is 7.33 eV along c, 6.57 along a and 5.84 along b, with a root mean square of 6.61. On their own k-mesh, these sums have 0.28 states per eV and atom at the Fermi level.", "The resistivity times λ is 10.2 × 10⁻¹⁶ Ω m² along c, 12.1 along a and 14.4 along b, with a harmonic mean of 12.0."]}, "run_times": {"this_property": ["r²SCAN single point with band energies, 10 runs (13 atoms, 256 k-points): from 10 s (bands at 71 k-points) to 2.3 min (bands at 1,451 k-points) on 16 vCPUs, summing to 6.5 min.", "BoltzTraP2, band interpolation and Boltzmann transport, 5 runs (13 atoms): from 9 s (9 bands, 71 irreducible k-points) to 62 s (9 bands, 2,902 irreducible k-points) on 4 vCPUs (AMD EPYC), summing to 1.9 min.", "Together these used 1.9 vCPU-hours."]}}